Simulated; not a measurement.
{"formula": "Y6ReO12", "space_group": "R-3", "property": "a calculation that gave no result", "of": {"calculation": "magnetocrystalline anisotropy", "settings": {"functional": "r2SCAN", "self-consistent": false}}, "method": {"name": "magnetocrystalline anisotropy, for the crystal as relaxed in r²SCAN", "program": "dft"}, "notes": ["The remaining notes are on the crystal's structure and ground state.", "The magnetic orders were compared without spin–orbit coupling, which is strong on Re, and can change which is lowest.", "r²SCAN can choose the wrong magnetic order, or give one to a crystal that really has none."], "caution": "The crystal's structure or ground state is in some doubt; see the notes after the results.", "structure": {"cell": {"a": 9.765, "c": 9.3}, "sites": [["Y", "18f", 0.0422, 0.2542, 0.6446], ["Re", "3a", 0, 0, 0], ["O", "18f", 0.0322, 0.2237, 0.4004], ["O", "18f", 0.0387, 0.1842, 0.89]], "relaxed_in": "r²SCAN", "starting_structure": "a calculated one from the Open Quantum Materials Database"}, "ground_state": {"method": "r²SCAN", "program": "dft", "energy_above_hull_meV_per_atom": 0, "magnetic_order": "ferromagnetic", "kind_of_order_is_decided_in_this_method": false}, "notes_on_the_results": {"notes": ["The anisotropy is not settled, since the spins' response to spin–orbit coupling could not be solved in second variation. Self-consistent runs, which don't need that response, weren't made.", "The remaining notes are on the crystal's structure and ground state.", "The magnetic order is undecided, since the lowest states are too close to rank with confidence.", "Without a U, the gap in r²SCAN of a compound with moments on an open d shell can be several times too narrow."]}, "run_times": {"this_calculation": ["r²SCAN single point with force-theorem magnetic anisotropy, stopped by an error (19 atoms, 81 k-points, spin-polarised): 17 s on 16 vCPUs (Intel Xeon).", "r²SCAN single point (19 atoms, 81 k-points, spin-polarised): 7 s on 16 vCPUs (AMD EPYC).", "pymatgen, Ewald sums of magnetic dipoles: 1 s on 4 vCPUs (AMD EPYC).", "Together these used 6.5 vCPU-minutes."]}}